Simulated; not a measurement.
{"formula": "CaPb2O2Cl2", "space_group": "C2/m", "property": "effective masses", "method": {"name": "r²SCAN+rVV10 without spin–orbit coupling or phonons, as the bare bands' conductivity masses, averaged over each edge's carriers at 300 K", "program": "The DFT code and BoltzTraP2 26.3.1", "known_error": "We have no test on bands as narrow as its holes', whose masses depend strongly on the functional, and whose real carriers often hop as small polarons, while in our tests the electrons' masses of 12 semiconductors were 8% off HSE06's."}, "notes": ["The layers lie in the ab plane.", "A carrier's mass is the harmonic mean over directions.", "The distance to the next band is the least at one k-point, among the states within 0.1 eV of the edge.", "Spin–orbit coupling on its heavy atoms can change the masses markedly.", "Coordinates of k are in the reciprocal axes of the conventional cell.", "The remaining notes are on the crystal's structure and ground state.", "The gap in r²SCAN+rVV10 is typically 20 to 30% too narrow, by our tests.", "With spin–orbit coupling a gap in r²SCAN+rVV10 is usually too narrow, so it needn't be nearer the real one than the gap without."], "values": {"electron_mass_mₑ": 0.53, "electron_masses_by_direction_mₑ": {"at 6° from a": 0.36, "along b": 0.53, "at 6° from the normal to the ab plane": 0.99}, "electron_mass_within_layers_mₑ": 0.43, "electron_density_of_states_mass_mₑ": 0.87, "effective_density_of_conduction_states_at_300_K_per_cm3": 2e+19, "conduction_bottom_at": "near k = (1.03, 0, −0.3)", "distance_to_the_next_conduction_band_eV": 0.43, "hole_mass_mₑ": 3.8, "hole_masses_by_direction_mₑ": {"at 13° from the normal to the ab plane": 1.7, "along b": 7.9, "at 13° from a": 13}, "hole_mass_within_layers_mₑ": 8.8, "hole_density_of_states_mass_mₑ": 6.1, "effective_density_of_valence_states_at_300_K_per_cm3": 3.8e+20, "valence_top_at": "Γ", "distance_to_the_next_valence_band_eV": 0.51}, "structure": {"cell": {"a": 12.802, "b": 3.812, "c": 7.832, "beta": 125.4}, "sites": [["Ca", "2a", 0, 0, 0], ["Pb", "4i", 0.1802, 0, 0.7628], ["O", "4i", 0.1976, 0, 0.0699], ["Cl", "4i", 0.4279, 0, 0.7006]], "relaxed_in": "r²SCAN+rVV10", "starting_structure": "a calculated one, made by putting other elements into a structure from the Materials Project or the Crystallography Open Database and relaxing it with the learned potential PET-OMat"}, "ground_state": {"method": "r²SCAN+rVV10", "program": "dft", "energy_above_hull_meV_per_atom": 0, "magnetic_order": "none"}, "run_times": {"this_property": ["r²SCAN+rVV10 single point with band energies, 2 runs (7 atoms, 60 k-points): 10 s (bands at 1 k-point) and 17 s (bands at 112 k-points) on 4 vCPUs (Intel Xeon).", "r²SCAN+rVV10 single point with band energies, 4 runs (7 atoms, 60 k-points): from 4 s (bands at 292 k-points) to 8 s (bands at 320 k-points) on 16 vCPUs, summing to 20 s.", "BoltzTraP2, band interpolation and Boltzmann transport (7 atoms, 3 bands, 613 irreducible k-points): 8 s on 4 vCPUs (AMD EPYC).", "Together these used 7.7 vCPU-minutes."]}}